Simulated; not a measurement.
{"material": "Dy on AlN(10-10)", "family": "contacts to nitride semiconductors", "design": {"semiconductor": "AlN", "face": "(10-10)", "contact": "Dy"}, "name": "Dy on AlN(10-10)", "semiconductor": "AlN", "semiconductor_face": "(10-10)", "contact": "Dy", "contact_structure": "hcp", "contact_space_group": "P6_3/mmc", "spin": "none, so any magnetic order is left out", "terminating_element": null, "segregated_element": null, "method": "Periodic cells of alternating semiconductor and contact, each with two interfaces and its own orientation of the contact, which takes the strain. The learned potential PET-MAD chose each cell's endings and arrangement. Our DFT code then relaxed all but the semiconductor's middle in r²SCAN (PAW, 480 eV). That build's own runs of the bulk crystals set its energies and levels against tables of the crystals' lattices, energies of formation and HSE06 band edges. Those tables and the comparison with measurements were made beforehand, with older builds of our DFT code. A barrier joins r²SCAN's Fermi level to the bulk's HSE06 band edges through the electrostatic potential in that middle, with spin–orbit coupling in the valence edge. It and the interface energy are means of the cell's two interfaces. The interface energy is against the bulk semiconductor and the strained contact, whose strain energy is r²SCAN's, at the chemical potentials given, which are in the middle of any range that is left free, and against the pure element for any added atoms. What any stress in that crystal adds to their difference is taken out. The comparison with measurements doesn't test that strain energy. The interface energy with no reservoir has each cell at the potentials that favour it least, of those that the two crystals allow. A relaxation has settled once its forces are under 0.12 eV/Å and the next step promises under 0.03 eV, or once they are under 0.35 eV/Å and two steps have gained under 0.03 eV.", "check_against_measurements": {"summary": "This method failed its comparison with measurements on such contacts. Against published electron barriers of 13 contacts on GaN and AlN, it was 1.16 eV off (root mean square), though studies of n-type and p-type layers differ by more than that among themselves. Within one study, the difference between two contacts was 1.00 eV off, which is worse than the 0.42 eV of predicting none. AlGaN₂, BN, most compounds and interface energies are unchecked. That comparison came before the search was made to favour stoichiometric faces, and a rerun of most of its cases was still worse than predicting none. The calculated gaps of GaN and AlN are 3.15 and 5.61 eV, against a measured 3.43 (Liu et al., MRS Proceedings) and 6.02 (Physical Review B 82, 075208, 2010). So these values are this method's, and aren't known to be a real contact's.", "properties": {}}, "notes": ["the 4f electrons of Dy are held in the core, as for a trivalent atom", "every interface is clean and at 0 K; the search lets the outer 3 to 4 Å of each crystal mix, which for a reactive metal can take up most or all of the contact, as that may be only 11 Å thick", "the search is short and can miss the lowest arrangement, and the barriers have no image lowering or band bending", "the k-mesh is shifted to leave out the zone's centre, so states at a band's very edge aren't sampled; a negative barrier means that the Fermi level lies in the band, and its size is rough", "VASP supplied the band edges' small steps from the k-mesh to the true extrema, and the spin–orbit shift", "the learned potential was given Y in place of Dy"], "caution": "Some of these results are doubtful; see the notes after them.", "electron_barrier_eV": 1.89, "hole_barrier_eV": 3.72, "hse06_band_gap_eV": 5.61, "interface_energy_J_per_m2": -0.44, "interface_energy_with_no_reservoir_J_per_m2": 1.26, "values_are": "means over the cells", "cells_without_a_result": 0, "barrier_standard_error_eV": 0.28, "barrier_standard_error_is": "from the difference between a cell's two interfaces", "chemical_potentials_against_the_elements_eV": {"Al": -1.63, "N": -1.63, "Dy": 0.0}, "cells": [{"contact_face": "(10-10)", "contact_strains_percent": [6.1, -4.4], "area_angstrom2": 61.8, "formula": "Al73Dy29N81", "electron_barrier_eV": 1.89, "hole_barrier_eV": 3.72, "interface_energy_J_per_m2": -0.44, "rough_electron_barriers_at_the_semiconductors_upper_and_lower_faces_from_the_field_in_its_middle_eV": [1.61, 2.17], "k_mesh": [4, 4, 1], "largest_force_eV_per_angstrom": 0.102, "relaxation_settled": true, "thickest_mixed_layer_angstrom": 3.2, "contact_atoms": 29, "contact_atoms_over_3.6_angstrom_from_the_semiconductors": 10, "structure_from_the_learned_potential": {"lattice_angstrom": [[3.106, 4.974, 0.0], [-9.318, 4.974, 0.0], [-3.943, -0.244, 40.017]], "species": ["Dy", "Dy", "Dy", "Dy", "Dy", "N", "N", "N", "Dy", "Dy", "Dy", "N", "Al", "N", "N", "Al", "Al", "N", "Al", "N", "N", "Al", "N", "N", "N", "Al", "Al", "Al", "Al", "Al", "N", "Al", "Al", "N", "N", "N", "N", "N", "N", "N", "Al", "Al", "Al", "Al", "Al", "N", "Al", "N", "Al", "N", "Al", "N", "Al", "N", "Al", "N", "Al", "N", "Al", "N", "Al", "N", "Al", "N", "Al", "N", "Al", "N", "Al", "N", "Al", "N", "Al", "N", "Al", "N", "Al", "N", "Al", "N", "Al", "N", "Al", "N", "Al", "N", "Al", "N", "Al", "N", "Al", "N", "Al", "N", "Al", "N", "Al", "N", "Al", "N", "Al", "N", "Al", "N", "Al", "N", "Al", "N", "Al", "N", "Al", "N", "Al", "N", "Al", "N", "Al", "N", "Al", "N", "Al", "N", "Al", "N", "Al", "Al", "Al", "Al", "N", "N", "N", "N", "N", "Al", "N", "N", "N", "Al", "Al", "Al", "Al", "Al", "N", "Al", "Al", "N", "N", "N", "Al", "N", "N", "Al", "N", "Al", "N", "Al", "Dy", "Dy", "N", "Dy", "N", "Dy", "N", "Al", "Dy", "Dy", "N", "N", "Dy", "Dy", "Dy", "Dy", "Dy", "Dy", "Dy", "Dy", "Dy", "Dy", "Dy", "Dy", "Dy", "Dy", "Dy"], "cartesian_positions_angstrom": [[-3.976, 6.708, -16.336], [-6.858, 8.375, -16.62], [-1.458, 5.148, -14.651], [-4.693, 6.973, -12.97], [-7.762, 5.334, -14.459], [-3.179, 5.286, -13.21], [-6.125, 5.276, -13.038], [0.058, 5.26, -13.082], [1.523, 3.563, -13.136], [-1.609, 1.961, -13.112], [-4.698, 3.603, -13.349], [-0.118, 0.311, -13.054], [-3.044, 4.948, -11.285], [-3.101, 3.039, -11.333], [0.009, 3.035, -11.271], [-6.267, 4.923, -11.194], [-0.067, 4.951, -11.203], [-6.211, 8.015, -11.248], [-6.16, 9.935, -11.191], [-3.126, 7.997, -11.274], [-4.648, 5.567, -10.396], [-4.658, 7.479, -10.224], [1.542, 5.572, -10.366], [-1.57, 5.547, -10.328], [-7.761, 5.542, -10.288], [-1.556, 2.512, -10.278], [-7.762, 7.434, -10.293], [-1.552, 7.444, -10.353], [-4.652, 4.972, -8.536], [1.549, 4.978, -8.518], [-4.658, 8.06, -8.484], [-1.56, 4.983, -8.506], [-7.766, 4.98, -8.476], [1.552, 3.08, -8.528], [-1.556, 3.088, -8.52], [-4.656, 3.075, -8.565], [-0.01, 0.6, -7.629], [-6.2, 5.569, -7.635], [-3.112, 5.571, -7.637], [-0.003, 5.571, -7.638], [-3.091, 7.467, -7.611], [-6.218, 7.465, -7.599], [-0.002, 2.497, -7.61], [-3.113, 2.495, -7.621], [-3.108, 4.986, -5.82], [-3.108, 3.087, -5.844], [0.001, 4.988, -5.82], [0.0, 3.09, -5.837], [-6.207, 4.985, -5.817], [-3.102, 8.061, -5.838], [-0.003, 0.014, -5.815], [-6.214, 8.062, -5.831], [-4.659, 2.501, -4.931], [-1.553, 5.576, -4.931], [-1.553, 2.501, -4.931], [1.553, 5.576, -4.931], [-4.659, 7.475, -4.931], [-4.659, 5.576, -4.931], [1.553, 2.501, -4.931], [-7.765, 5.576, -4.931], [-1.553, 4.988, -3.138], [-1.553, 3.089, -3.138], [1.553, 4.988, -3.138], [1.553, 3.089, -3.138], [-4.659, 4.988, -3.138], [-4.659, 3.089, -3.138], [-7.765, 4.988, -3.138], [-4.659, 8.062, -3.138], [-3.106, 2.501, -2.242], [0.0, 5.576, -2.242], [0.0, 2.501, -2.242], [0.0, 0.602, -2.242], [-3.106, 7.475, -2.242], [-3.106, 5.576, -2.242], [-6.212, 7.475, -2.242], [-6.212, 5.576, -2.242], [0.0, 4.988, -0.448], [0.0, 3.089, -0.448], [0.0, 0.014, -0.448], [-6.212, 8.062, -0.448], [-3.106, 4.988, -0.448], [-3.106, 3.089, -0.448], [-6.212, 4.988, -0.448], [-3.106, 8.062, -0.448], [-1.553, 2.501, 0.448], [1.553, 5.576, 0.448], [1.553, 2.501, 0.448], [-7.765, 5.576, 0.448], [-4.659, 2.501, 0.448], [-1.553, 5.576, 0.448], [-4.659, 7.475, 0.448], [-4.659, 5.576, 0.448], [1.553, 4.988, 2.242], [1.553, 3.089, 2.242], [-7.765, 4.988, 2.242], [-4.659, 8.062, 2.242], [-1.553, 4.988, 2.242], [-1.553, 3.089, 2.242], [-4.659, 4.988, 2.242], [-4.659, 3.089, 2.242], [0.0, 2.501, 3.138], [0.0, 0.602, 3.138], [-6.212, 7.475, 3.138], [-6.212, 5.576, 3.138], [-3.106, 2.501, 3.138], [0.0, 5.576, 3.138], [-3.106, 7.475, 3.138], [-3.106, 5.576, 3.138], [0.0, 0.014, 4.931], [-6.212, 8.062, 4.931], [-6.212, 4.988, 4.931], [-3.106, 8.062, 4.931], [0.0, 4.988, 4.931], [0.0, 3.089, 4.931], [-3.106, 4.988, 4.931], [-3.106, 3.089, 4.931], [1.553, 2.5, 5.823], [-7.767, 5.574, 5.845], [-4.66, 7.478, 5.826], [-4.661, 5.581, 5.84], [-1.547, 2.497, 5.808], [1.558, 5.573, 5.833], [-4.663, 2.501, 5.813], [-1.554, 5.579, 5.831], [1.565, 4.971, 7.592], [-1.556, 4.972, 7.589], [-4.659, 4.986, 7.603], [-7.768, 4.988, 7.613], [-1.535, 3.079, 7.622], [-4.669, 3.087, 7.638], [1.553, 3.079, 7.657], [-4.666, 8.065, 7.67], [0.012, 5.553, 8.477], [-3.091, 2.472, 8.459], [-3.105, 5.571, 8.512], [-6.216, 5.588, 8.521], [-0.002, 0.592, 8.543], [-3.108, 7.461, 8.526], [-0.003, 2.493, 8.545], [-6.224, 7.486, 8.553], [0.03, 4.958, 10.213], [-3.091, 4.905, 10.246], [-3.074, 3.032, 10.25], [-6.23, 5.004, 10.254], [3.082, 5.004, 10.304], [0.001, 3.058, 10.41], [-3.119, 8.052, 10.42], [-6.254, 8.042, 10.451], [-1.459, 7.336, 11.099], [-1.537, 5.497, 11.155], [-4.63, 5.461, 11.241], [-4.711, 7.346, 11.259], [1.54, 5.565, 11.32], [-1.608, 2.535, 11.316], [-7.746, 5.48, 11.338], [-7.818, 7.403, 11.387], [-5.92, 4.079, 12.839], [-0.036, 4.855, 13.008], [-1.821, 3.353, 13.043], [-6.058, 9.456, 13.099], [-4.619, 7.682, 13.195], [-3.126, 5.7, 13.204], [1.408, 3.035, 13.225], [-3.494, 2.825, 13.89], [-6.643, 6.521, 14.425], [-0.539, 2.34, 14.655], [-8.598, 5.35, 15.23], [-0.304, 4.157, 15.872], [-4.292, 8.245, 15.767], [1.844, 4.505, 16.428], [-1.086, 6.234, 16.293], [-1.402, 3.192, 17.628], [-4.458, 4.804, 16.904], [-7.638, 6.06, 17.535], [0.122, 5.71, 19.676], [-2.941, 7.375, 19.159], [-6.097, 8.647, 19.622], [-3.008, 4.202, 20.465], [-6.187, 5.278, 20.915], [0.134, 2.198, 20.524], [-1.5, 6.898, 22.731], [-4.75, 7.729, 22.882], [1.599, 4.744, 22.428]]}, "structure_relaxed_in_r2scan": {"lattice_angstrom": [[3.106, 4.974, 0.0], [-9.318, 4.974, 0.0], [-3.805, -0.434, 39.644]], "species": ["Dy", "Dy", "Dy", "Dy", "Dy", "N", "N", "N", "Dy", "Dy", "Dy", "N", "Al", "N", "N", "Al", "Al", "N", "Al", "N", "N", "Al", "N", "N", "N", "Al", "Al", "Al", "Al", "Al", "N", "Al", "Al", "N", "N", "N", "N", "N", "N", "N", "Al", "Al", "Al", "Al", "Al", "N", "Al", "N", "Al", "N", "Al", "N", "Al", "N", "Al", "N", "Al", "N", "Al", "N", "Al", "N", "Al", "N", "Al", "N", "Al", "N", "Al", "N", "Al", "N", "Al", "N", "Al", "N", "Al", "N", "Al", "N", "Al", "N", "Al", "N", "Al", "N", "Al", "N", "Al", "N", "Al", "N", "Al", "N", "Al", "N", "Al", "N", "Al", "N", "Al", "N", "Al", "N", "Al", "N", "Al", "N", "Al", "N", "Al", "N", "Al", "N", "Al", "N", "Al", "N", "Al", "N", "Al", "N", "Al", "N", "Al", "Al", "Al", "Al", "N", "N", "N", "N", "N", "Al", "N", "N", "N", "Al", "Al", "Al", "Al", "Al", "N", "Al", "Al", "N", "N", "N", "Al", "N", "N", "Al", "N", "Al", "N", "Al", "Dy", "Dy", "N", "Dy", "N", "Dy", "N", "Al", "Dy", "Dy", "N", "N", "Dy", "Dy", "Dy", "Dy", "Dy", "Dy", "Dy", "Dy", "Dy", "Dy", "Dy", "Dy", "Dy", "Dy", "Dy"], "cartesian_positions_angstrom": [[-4.159, 6.646, -16.311], [-6.88, 8.449, -16.756], [-1.49, 5.186, -14.621], [-4.697, 7.026, -13.006], [-7.776, 5.381, -14.436], [-3.189, 5.342, -13.159], [-6.127, 5.331, -13.014], [0.057, 5.279, -13.063], [1.52, 3.594, -13.207], [-1.616, 1.981, -13.116], [-4.677, 3.679, -13.425], [-0.116, 0.333, -13.041], [-3.051, 4.969, -11.286], [-3.096, 3.063, -11.295], [0.009, 3.053, -11.236], [-6.26, 4.943, -11.2], [-0.062, 4.96, -11.216], [-6.207, 8.032, -11.216], [-6.166, 9.943, -11.203], [-3.128, 8.023, -11.242], [-4.647, 5.582, -10.367], [-4.657, 7.493, -10.233], [1.542, 5.588, -10.35], [-1.566, 5.564, -10.319], [-7.764, 5.557, -10.283], [-1.555, 2.529, -10.278], [-7.763, 7.446, -10.309], [-1.551, 7.459, -10.37], [-4.651, 4.983, -8.554], [1.549, 4.99, -8.541], [-4.659, 8.07, -8.47], [-1.559, 4.996, -8.521], [-7.766, 4.99, -8.494], [1.553, 3.089, -8.514], [-1.556, 3.1, -8.501], [-4.656, 3.084, -8.548], [-0.009, 0.606, -7.623], [-6.2, 5.575, -7.628], [-3.11, 5.577, -7.629], [-0.001, 5.578, -7.631], [-3.091, 7.475, -7.619], [-6.219, 7.473, -7.608], [-0.0, 2.506, -7.618], [-3.114, 2.503, -7.627], [-3.108, 4.988, -5.833], [-3.108, 3.088, -5.83], [0.0, 4.99, -5.833], [0.0, 3.091, -5.825], [-6.208, 4.987, -5.831], [-3.102, 8.062, -5.826], [-0.004, 0.016, -5.828], [-6.214, 8.064, -5.82], [-4.659, 2.501, -4.931], [-1.553, 5.576, -4.931], [-1.553, 2.501, -4.931], [1.553, 5.576, -4.931], [-4.659, 7.475, -4.931], [-4.659, 5.576, -4.931], [1.553, 2.501, -4.931], [-7.765, 5.576, -4.931], [-1.553, 4.988, -3.138], [-1.553, 3.089, -3.138], [1.553, 4.988, -3.138], [1.553, 3.089, -3.138], [-4.659, 4.988, -3.138], [-4.659, 3.089, -3.138], [-7.765, 4.988, -3.138], [-4.659, 8.062, -3.138], [-3.106, 2.501, -2.242], [0.0, 5.576, -2.242], [0.0, 2.501, -2.242], [0.0, 0.602, -2.242], [-3.106, 7.475, -2.242], [-3.106, 5.576, -2.242], [-6.212, 7.475, -2.242], [-6.212, 5.576, -2.242], [0.0, 4.988, -0.448], [0.0, 3.089, -0.448], [0.0, 0.014, -0.448], [-6.212, 8.062, -0.448], [-3.106, 4.988, -0.448], [-3.106, 3.089, -0.448], [-6.212, 4.988, -0.448], [-3.106, 8.062, -0.448], [-1.553, 2.501, 0.448], [1.553, 5.576, 0.448], [1.553, 2.501, 0.448], [-7.765, 5.576, 0.448], [-4.659, 2.501, 0.448], [-1.553, 5.576, 0.448], [-4.659, 7.475, 0.448], [-4.659, 5.576, 0.448], [1.553, 4.988, 2.242], [1.553, 3.089, 2.242], [-7.765, 4.988, 2.242], [-4.659, 8.062, 2.242], [-1.553, 4.988, 2.242], [-1.553, 3.089, 2.242], [-4.659, 4.988, 2.242], [-4.659, 3.089, 2.242], [0.0, 2.501, 3.138], [0.0, 0.602, 3.138], [-6.212, 7.475, 3.138], [-6.212, 5.576, 3.138], [-3.106, 2.501, 3.138], [0.0, 5.576, 3.138], [-3.106, 7.475, 3.138], [-3.106, 5.576, 3.138], [0.0, 0.014, 4.931], [-6.212, 8.062, 4.931], [-6.212, 4.988, 4.931], [-3.106, 8.062, 4.931], [0.0, 4.988, 4.931], [0.0, 3.089, 4.931], [-3.106, 4.988, 4.931], [-3.106, 3.089, 4.931], [1.553, 2.502, 5.838], [-7.766, 5.576, 5.836], [-4.661, 7.481, 5.842], [-4.661, 5.582, 5.83], [-1.547, 2.501, 5.82], [1.558, 5.576, 5.819], [-4.665, 2.506, 5.826], [-1.555, 5.582, 5.818], [1.565, 4.984, 7.595], [-1.563, 4.991, 7.596], [-4.665, 5.0, 7.617], [-7.769, 4.999, 7.625], [-1.538, 3.094, 7.613], [-4.675, 3.098, 7.63], [1.553, 3.089, 7.651], [-4.67, 8.074, 7.66], [0.01, 5.578, 8.444], [-3.096, 2.499, 8.474], [-3.111, 5.588, 8.5], [-6.218, 5.599, 8.517], [-0.006, 0.606, 8.526], [-3.114, 7.482, 8.555], [-0.007, 2.51, 8.56], [-6.224, 7.498, 8.579], [0.023, 5.006, 10.199], [-3.097, 4.944, 10.271], [-3.08, 3.067, 10.24], [-6.241, 5.024, 10.282], [3.082, 5.016, 10.311], [-0.002, 3.101, 10.38], [-3.127, 8.082, 10.394], [-6.249, 8.06, 10.434], [-1.47, 7.4, 11.139], [-1.531, 5.553, 11.116], [-4.641, 5.507, 11.231], [-4.698, 7.389, 11.299], [1.533, 5.598, 11.266], [-1.606, 2.559, 11.306], [-7.774, 5.516, 11.294], [-7.822, 7.416, 11.371], [-5.895, 4.153, 12.943], [-0.022, 4.834, 12.964], [-1.803, 3.358, 13.024], [-6.074, 9.511, 13.146], [-4.603, 7.759, 13.194], [-3.096, 5.69, 13.27], [1.389, 3.041, 13.174], [-3.472, 2.805, 13.876], [-6.687, 6.601, 14.502], [-0.614, 2.376, 14.74], [-8.686, 5.402, 15.27], [-0.328, 4.068, 16.121], [-4.312, 8.123, 15.683], [1.85, 4.467, 16.452], [-1.048, 6.166, 16.236], [-1.481, 3.16, 17.783], [-4.43, 4.661, 16.687], [-7.612, 5.965, 17.386], [0.155, 5.536, 19.912], [-2.766, 7.163, 19.006], [-5.999, 8.35, 19.426], [-3.183, 4.293, 20.535], [-6.314, 5.005, 20.617], [0.287, 1.942, 20.28], [-1.363, 6.828, 22.756], [-4.584, 7.314, 22.536], [1.945, 4.37, 22.29]]}}], "notes_on_the_results": {"known_limit": "This design's search didn't favour stoichiometric faces.", "notes": ["in cell 1 one or more of the contact's atoms have at least four N neighbours, as in their nitride, which the mixed layer's thickness can miss; the barrier is that of this reacted interface", "in cell 1 the two interfaces together hold much more N than the semiconductor's formula gives, as the search could add and remove atoms; a real contact with less N to draw on could have another barrier", "a thin film of so reactive a metal may not keep the strain whose energy is taken out of the interface energy, and that strain energy is worth about 0.09 J/m², or 9% of a typical 1 J/m²", "in its cell the two crystals have mixed, so the interface isn't abrupt: the barrier there is that of the mixed layer found, and not of the contact's own crystal and face, and the interface energy includes the heat of that reaction, as far as this thin cell and short search let it go", "the search could add or remove atoms at the chemical potentials given, as if from a reservoir, and the interface energy includes what that gained; had the two crystals been their only source, with pure elements left over, the same cells would give 1.26 J/m², or less if those elements reacted in turn", "the bulk lattices, and any relaxation that isn't's, with its printed forces, are from older builds, which hold a lanthanide's 4f shell in the core by other PAW files: pslibrary's, with an added f projector"]}, "run_times": ["structure search with the learned potential PET-MAD (183 atoms): 628 s on 16 vCPUs (AMD EPYC).", "r²SCAN relaxation in our DFT code (183 atoms): 239 s on 16 vCPUs (AMD EPYC).", "r²SCAN single point of a contact's cell in our DFT code (183 atoms): 86 s on 16 vCPUs (AMD EPYC).", "r²SCAN single point of the bulk semiconductor in our DFT code (4 atoms): 5 s on 16 vCPUs (Intel Xeon).", "r²SCAN single points of the bulk references in our DFT code (4 atoms): 5 s on 8 vCPUs (AMD EPYC).", "r²SCAN single points of the bulk references in our DFT code, 3 runs (1 to 2 atoms): 4 to 7 s each on 16 vCPUs (AMD EPYC).", "r²SCAN relaxation of the bulk contact, strained and unstrained, in our DFT code (2 atoms): 25 s on 4 vCPUs (AMD EPYC)."]}